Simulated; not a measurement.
{"material": "amorphous SiO₂/largely crystalline HfO₂ with an oxide layer of 50% Ge and 50% La", "family": "dipole layers between amorphous silica and largely crystalline hafnia", "design": {"dopant": "Ge", "codopant": "La", "share": 50}, "added_cations_1e14_per_cm2": {"Ge": 3.63, "La": 3.63}, "method": "Learned potentials made this structure. NEP89 quenched the two films, and PET-MAD relaxed them, and then, with every mass set to 25 u, melted the middle of the stack at 5000 K, held it at 3200 K for 4.5 ps, cooled it to 1400 K in 9 ps and then to 100 K, and relaxed it. r²SCAN at 500 eV (PAW, Γ point, dipole correction) then relaxed it for up to 12 steps, towards 0.12 eV/Å. Atoms tagged 0 stayed where the potentials put them, and those tagged 2 moved as one body. The undoped stacks' and crystalline oxides' values were calculated beforehand in the DFT code, with the same PAW files. A threshold shift is the vacuum step of a blank, which is the same stack with a layer of HfO₂, less this stack's.", "check_against_measurements": "This method missed its check: for six elements, differences between mean shifts were 0.32 V off, where 0.25 was allowed and predicting no change gives 0.44. That supports a large change's direction, and not its size. The other quantities are unchecked. No measured shift was compared for Ge.", "limits": "There is no silicon channel, gate metal or fixed charge, and the layer was put at the interface by hand. The potentials have no explicit long-range electrostatics. PET-MAD's energies favour large dipoles more than r²SCAN's do, so it probably exaggerates differences between layers. The slab's free faces can set its gap. The melt's height is fixed by an assumed volume for each oxide, which the added thickness mostly repeats.", "note": "This is one small glass. Its step scatters from glass to glass by 0.6 to 1.2 V, depending on the layer, so only the mean of many is a prediction. A state's shares are as the DFT code divides it among the atoms, and another division would give other shares.", "zero_of_the_shifts": "The blank only adds HfO₂ to HfO₂, which should shift nothing, yet its vacuum step lies 0.26 ± 0.05 V from that of the stack with no layer, for an unknown cause. So the zero of these shifts is unsure by about that much, and those from the blank were mostly more negative than the measured ones.", "threshold_shift_of_all_cells_V": {"mean": -0.325, "standard_error": 0.071, "cells": 128, "mean_from_the_stack_with_no_layer": -0.06}, "r2SCAN": {"vacuum_step_hafnia_less_silica_eV": 0.603, "slab_gap_eV": 1.079, "highest_filled_state_shares": {"O": 0.95, "Si": 0.0, "Hf": 0.05, "Ge": 0.0, "La": 0.0}, "lowest_empty_state_shares": {"O": 0.52, "Si": 0.05, "Hf": 0.0, "Ge": 0.42, "La": 0.01}, "threshold_shift_V": -1.832, "largest_force_left_eV_per_angstrom": 1.35, "dopants": {"Ge": {"effective_coordination_number": 3.47, "oxygen_bond_angstrom": 1.742, "share_of_its_oxygens_on_Si": 0.43, "share_of_its_oxygens_on_Hf": 0.29}, "La": {"effective_coordination_number": 5.79, "oxygen_bond_angstrom": 2.447, "share_of_its_oxygens_on_Si": 0.33, "share_of_its_oxygens_on_Hf": 0.48}}, "Si_O_Si_bridges": 43, "oxygens_on_one_Si": 10, "O_O_bonds": 0}, "structure_from_the_learned_potentials": {"cell_angstrom": [10.5, 10.5, 29.0], "elements": "O Si O O Si Si O O O O O Si O Si O Si O O Si O O O O Si Si O Si O Si O Si O O O Si Si O O Si O O O Si O Si O Si Si Si O O O Si Si O O O Si O O O O O O O Si O O O O O O O O O Hf Hf O O O O O O O O Hf O O O O O O O Hf O O O O O O Hf Hf O O O O Hf O Hf Hf O O O Hf Hf O O O O Hf O O O Hf O Hf O O O Hf Hf Hf O Hf O Hf O Hf Hf Hf Hf O O Hf O O Ge Ge La La Ge O O La O Ge O La O O O O O O O O", "tags": "1000001100100110001011011011110010101011100100010011000011100010000010102122111222221221122212122111122111111221111212211121222222222211112211111111111111111111111111", "positions_angstrom": [[8.417, 9.344, 9.52], [5.124, 1.172, 6.104], [5.323, 3.706, 8.442], [8.865, 1.651, 5.807], [7.66, 2.62, 6.326], [10.136, 1.412, 6.777], [7.911, 1.128, 12.151], [3.588, 0.433, 10.465], [8.237, 4.099, 6.073], [4.528, 6.225, 8.448], [1.223, 5.056, 11.386], [8.641, 9.618, 7.934], [7.549, 8.554, 5.082], [2.898, 3.4, 13.69], [2.868, 3.038, 12.034], [0.167, 6.698, 8.468], [8.772, 8.165, 7.232], [3.753, 8.69, 8.909], [2.872, 10.017, 9.363], [9.89, 0.076, 7.655], [9.657, 4.364, 9.966], [5.346, 1.107, 12.649], [0.75, 8.021, 7.672], [10.216, 5.525, 10.964], [9.417, 1.635, 11.823], [2.434, 0.303, 7.968], [7.169, 8.73, 10.411], [1.572, 9.509, 10.249], [2.179, 3.861, 10.806], [3.318, 4.419, 9.842], [5.025, 7.752, 8.493], [9.002, 6.321, 5.264], [6.21, 1.933, 10.2], [10.246, 2.674, 7.806], [10.46, 3.54, 14.054], [6.013, 2.256, 8.639], [9.778, 2.987, 12.633], [3.163, 4.462, 7.045], [10.236, 2.94, 9.421], [1.43, 2.79, 14.088], [7.58, 7.838, 11.649], [3.552, 1.296, 5.724], [1.809, 5.321, 6.742], [3.823, 2.244, 14.343], [9.44, 5.14, 6.292], [1.423, 5.681, 8.295], [2.34, 0.419, 6.358], [8.435, 7.22, 12.868], [8.935, 7.883, 5.623], [7.305, 10.165, 7.209], [0.128, 0.562, 12.042], [0.202, 5.13, 14.144], [4.047, 4.688, 8.437], [1.264, 8.144, 6.123], [5.156, 1.198, 7.742], [0.493, 4.634, 6.022], [6.268, 7.794, 9.486], [6.443, 0.947, 11.47], [9.353, 1.842, 10.195], [9.471, 5.82, 7.769], [0.996, 1.225, 5.952], [10.416, 8.448, 5.219], [9.255, 5.999, 12.145], [2.024, 6.709, 5.876], [6.22, 2.295, 5.614], [6.49, 9.203, 6.161], [7.465, 2.416, 7.93], [5.609, 8.139, 7.017], [10.348, 6.878, 10.017], [2.268, 9.375, 5.835], [1.268, 2.821, 9.957], [5.518, 10.246, 5.426], [4.556, 5.021, 23.868], [3.237, 5.291, 19.54], [7.04, 10.27, 22.1], [8.515, 3.27, 23.487], [9.625, 6.79, 19.78], [0.661, 6.793, 18.386], [0.437, 4.961, 20.199], [1.79, 3.267, 22.101], [4.558, 8.519, 23.864], [7.037, 3.271, 22.104], [9.762, 3.279, 21.9], [4.558, 1.52, 23.865], [0.462, 8.566, 20.231], [5.925, 5.021, 22.395], [4.515, 10.272, 21.907], [9.907, 0.115, 15.264], [5.741, 8.59, 20.27], [1.79, 6.767, 22.104], [2.116, 1.515, 23.915], [9.81, 1.522, 23.853], [5.615, 1.462, 20.239], [0.676, 5.018, 22.386], [8.29, 10.004, 18.02], [7.37, 8.521, 23.916], [2.115, 5.015, 23.916], [0.438, 3.075, 18.286], [0.438, 1.474, 20.325], [3.161, 1.467, 20.2], [1.769, 1.49, 18.786], [0.68, 8.516, 22.384], [4.511, 6.772, 21.909], [5.675, 5.031, 20.297], [0.451, 10.34, 18.271], [8.369, 6.821, 18.123], [7.103, 8.481, 18.486], [8.355, 5.078, 20.037], [4.622, 8.967, 16.368], [0.68, 1.516, 22.383], [7.37, 1.519, 23.914], [6.68, 8.34, 16.282], [0.183, 7.74, 15.677], [9.473, 10.307, 19.716], [4.494, 3.202, 19.704], [2.116, 8.518, 23.915], [4.746, 7.216, 15.125], [7.039, 6.77, 22.105], [1.792, 10.268, 22.098], [1.658, 4.759, 18.436], [8.43, 8.5, 20.071], [6.97, 5.408, 16.301], [9.808, 5.022, 23.86], [9.454, 3.331, 19.702], [9.81, 8.519, 23.856], [8.516, 6.768, 23.488], [4.51, 3.276, 21.91], [9.763, 6.771, 21.899], [7.368, 5.02, 23.918], [3.261, 3.266, 23.494], [8.516, 10.269, 23.485], [5.927, 1.52, 22.393], [9.766, 10.271, 21.899], [3.262, 10.266, 23.491], [3.184, 8.402, 19.718], [6.939, 5.026, 18.444], [5.767, 3.452, 18.254], [4.461, 6.811, 19.851], [3.262, 6.766, 23.494], [5.928, 8.521, 22.393], [4.411, 10.33, 19.738], [8.544, 3.868, 17.849], [8.535, 1.595, 19.506], [1.656, 8.658, 18.421], [2.958, 3.111, 18.299], [1.41, 9.144, 13.517], [0.124, 9.251, 11.347], [5.259, 1.226, 14.447], [9.542, 5.533, 16.213], [2.64, 0.443, 12.535], [10.441, 9.122, 14.634], [5.683, 6.802, 18.293], [5.459, 9.774, 18.016], [8.528, 1.498, 16.648], [1.531, 5.198, 16.541], [6.419, 6.791, 15.438], [9.533, 3.195, 15.308], [2.229, 6.61, 14.921], [6.278, 9.949, 10.916], [2.978, 10.438, 18.165], [9.274, 8.452, 13.442], [4.382, 10.235, 14.834], [7.525, 6.593, 14.04], [3.309, 4.882, 13.914], [2.882, 8.103, 16.829], [6.627, 1.548, 15.345]]}, "structure_after_r2SCAN": {"cell_angstrom": [10.5, 10.5, 29.0], "elements": "O Si O O Si Si O O O O O Si O Si O Si O O Si O O O O Si Si O Si O Si O Si O O O Si Si O O Si O O O Si O Si O Si Si Si O O O Si Si O O O Si O O O O O O O Si O O O O O O O O O Hf Hf O O O O O O O O Hf O O O O O O O Hf O O O O O O Hf Hf O O O O Hf O Hf Hf O O O Hf Hf O O O O Hf O O O Hf O Hf O O O Hf Hf Hf O Hf O Hf O Hf Hf Hf Hf O O Hf O O Ge Ge La La Ge O O La O Ge O La O O O O O O O O", "tags": "1000001100100110001011011011110010101011100100010011000011100010000010102122111222221221122212122111122111111221111212211121222222222211112211111111111111111111111111", "positions_angstrom": [[8.462, 9.344, 9.528], [5.124, 1.172, 6.104], [5.323, 3.706, 8.442], [8.865, 1.651, 5.807], [7.66, 2.62, 6.326], [10.136, 1.412, 6.777], [7.98, 1.06, 12.118], [3.548, 0.465, 10.4], [8.237, 4.099, 6.073], [4.528, 6.225, 8.448], [1.257, 5.036, 11.332], [8.641, 9.618, 7.934], [7.549, 8.554, 5.082], [3.018, 3.463, 13.643], [2.941, 3.033, 11.985], [0.167, 6.698, 8.468], [8.772, 8.165, 7.232], [3.753, 8.69, 8.909], [2.861, 9.987, 9.349], [9.89, 0.076, 7.655], [9.7, 4.342, 9.884], [5.455, 1.123, 12.636], [0.75, 8.021, 7.672], [10.256, 5.464, 10.901], [9.462, 1.588, 11.778], [2.434, 0.303, 7.968], [7.186, 8.742, 10.364], [1.639, 9.291, 10.342], [2.211, 3.837, 10.778], [3.336, 4.43, 9.837], [5.025, 7.752, 8.493], [9.002, 6.321, 5.264], [6.236, 1.932, 10.197], [10.246, 2.674, 7.806], [10.606, 3.487, 14.008], [6.013, 2.256, 8.639], [9.943, 2.889, 12.572], [3.163, 4.462, 7.045], [10.278, 2.907, 9.404], [1.599, 2.755, 14.052], [7.63, 7.826, 11.572], [3.552, 1.296, 5.724], [1.809, 5.321, 6.742], [3.98, 2.302, 14.252], [9.44, 5.14, 6.292], [1.423, 5.681, 8.295], [2.34, 0.419, 6.358], [8.57, 7.153, 12.662], [8.935, 7.883, 5.623], [7.305, 10.165, 7.209], [0.154, 0.477, 11.933], [0.374, 5.068, 13.997], [4.047, 4.688, 8.437], [1.264, 8.144, 6.123], [5.156, 1.198, 7.742], [0.493, 4.634, 6.022], [6.276, 7.799, 9.467], [6.517, 0.937, 11.439], [9.388, 1.813, 10.164], [9.471, 5.82, 7.769], [0.996, 1.225, 5.952], [10.416, 8.448, 5.219], [9.185, 5.805, 12.029], [2.024, 6.709, 5.876], [6.22, 2.295, 5.614], [6.49, 9.203, 6.161], [7.465, 2.416, 7.93], [5.609, 8.139, 7.017], [10.373, 6.9, 10.043], [2.268, 9.375, 5.835], [1.31, 2.788, 9.929], [5.518, 10.246, 5.426], [5.038, 5.062, 23.749], [3.655, 5.43, 19.343], [7.522, 10.311, 21.982], [8.997, 3.311, 23.369], [10.05, 6.84, 19.68], [1.036, 6.843, 18.212], [0.897, 5.013, 20.058], [2.272, 3.308, 21.983], [5.04, 8.56, 23.746], [7.519, 3.312, 21.986], [10.244, 3.32, 21.781], [5.04, 1.561, 23.746], [0.922, 8.602, 20.112], [6.407, 5.062, 22.276], [4.997, 10.313, 21.789], [9.888, 0.137, 14.88], [6.216, 8.634, 20.135], [2.272, 6.808, 21.985], [2.598, 1.556, 23.796], [10.292, 1.563, 23.735], [6.091, 1.505, 20.102], [1.159, 5.058, 22.268], [8.757, 10.076, 17.902], [7.852, 8.562, 23.797], [2.597, 5.056, 23.798], [0.88, 3.116, 18.179], [0.913, 1.503, 20.176], [3.612, 1.469, 20.008], [2.227, 1.528, 18.611], [1.162, 8.557, 22.266], [4.994, 6.813, 21.791], [6.104, 5.072, 20.139], [0.924, 10.365, 18.14], [8.747, 6.855, 18.014], [7.544, 8.57, 18.396], [8.801, 5.13, 19.948], [4.869, 9.104, 16.441], [1.162, 1.557, 22.265], [7.853, 1.56, 23.796], [6.978, 8.497, 16.216], [0.38, 7.713, 15.348], [9.953, 10.371, 19.616], [4.983, 3.2, 19.586], [2.598, 8.559, 23.797], [5.049, 7.323, 15.085], [7.521, 6.811, 21.987], [2.275, 10.309, 21.98], [2.09, 4.804, 18.324], [8.905, 8.562, 19.941], [7.317, 5.475, 16.171], [10.29, 5.063, 23.742], [9.937, 3.392, 19.652], [10.292, 8.56, 23.737], [8.998, 6.809, 23.37], [4.992, 3.316, 21.791], [10.245, 6.812, 21.781], [7.85, 5.061, 23.799], [3.743, 3.307, 23.375], [8.998, 10.31, 23.367], [6.409, 1.56, 22.275], [10.248, 10.312, 21.781], [3.744, 10.307, 23.372], [3.663, 8.486, 19.586], [7.343, 5.109, 18.401], [6.29, 3.438, 18.132], [4.906, 6.876, 19.76], [3.744, 6.807, 23.375], [6.41, 8.562, 22.274], [4.882, 10.381, 19.652], [8.959, 3.939, 17.773], [8.988, 1.664, 19.38], [2.071, 8.685, 18.386], [3.422, 3.176, 18.188], [1.58, 9.2, 13.24], [0.606, 9.317, 11.762], [5.431, 1.309, 14.475], [9.848, 5.492, 16.172], [3.064, 0.556, 12.593], [10.54, 9.153, 14.573], [6.082, 6.884, 18.147], [5.948, 9.927, 17.936], [8.51, 1.719, 16.865], [1.888, 5.156, 16.381], [6.711, 6.925, 15.474], [9.704, 3.124, 15.258], [2.614, 6.598, 14.921], [6.283, 9.944, 10.886], [3.482, 10.435, 17.894], [9.801, 8.342, 12.771], [4.561, 10.317, 14.822], [7.912, 6.941, 14.074], [3.562, 4.912, 13.715], [3.152, 8.107, 16.701], [6.81, 1.754, 15.26]]}, "run_times": ["melt and quench of 2 cells with the learned potential PET-MAD, 64 runs (166 atoms): 2,904 to 7,029 s each on 4 vCPUs (AMD EPYC, Intel Xeon).", "r²SCAN relaxation, 128 runs (166 atoms): 100 to 1,535 s each on 16 vCPUs (AMD EPYC, Intel Xeon).", "HSE06 single point, 4 runs (166 atoms): 404 to 807 s each on 16 vCPUs (AMD EPYC, Intel Xeon)."]}